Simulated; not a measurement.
{"formula": "Ca5Ni9P7", "space_group": "P-6", "property": "optical response and colour of a metal", "method": {"name": "r²SCAN", "program": "dft", "known_error": "In our tests on 21 metals, its reflectance near 633 nm missed the measured one by 4 percentage points in the median, but by 19 to 28 in copper, TiN and AuAl₂, and in an earlier test by 38 in VN."}, "notes": ["The spectrum is that of independent particles, without local fields or spin–orbit coupling. The free electrons' damping isn't calculated, but taken as 0.1 eV. The transitions between bands are smeared by 0.1 eV, and their lifetimes, which would smooth peaks and dips, are left out.", "A reflectance is a flat surface's at normal incidence, and the colour is that of its mirror reflection in daylight. They and ε are means over polarisations. The film is free-standing and has that mean ε, and the sunlight is AM1.5G. The sphere is far smaller than the wavelength, and a value for a range is a mean over photon energy. The dip is the lowest clear local minimum from 390 to 750 nm, and its place is only rough.", "The lowest plasmon is taken as the first energy at which ε₁ rises through zero with an ε₂ under 2, or under 5 if that zero is sharp. The strongest peak of energy loss can lie far higher. Over 8 eV ε₁ often grazes zero, so the plasmon can be many eV wide, and another zero could have counted. Its energy hasn't been tested against measurement."], "caution": "The crystal's structure or ground state is in some doubt; see the notes after the results.", "values": {"unscreened_plasma_energy_of_free_electrons_eV": 1.57, "least_unscreened_plasma_energy_over_polarisations_eV": 1.09, "polarisation_of_plasmon_and_onset": "along c", "lowest_plasmon_eV": 16.95, "interband_onset_eV": null, "reflectance_percent": {"450 nm": 41, "550 nm": 45, "633 nm": 43, "650 nm": 43}, "permittivity_at_633_nm": {"ε1": 3.0, "ε2": 13}, "dip_in_reflectance": {"wavelength_nm": 480, "reflectance_percent": 39}, "interband_ε2": {"0.5 eV": 39, "0.75 eV": 25, "1 eV": 29, "1.25 eV": 26, "1.5 eV": 19, "2 eV": 13, "3 eV": 9.9, "5 eV": 6.8}, "colour_CIELAB": {"L*": 72, "a*": -1, "b*": 4, "C*": 4}, "sunlight_absorbed_by_an_opaque_piece_percent": 52, "daylight_through_a_10_nm_film_percent": 34, "width_of_hyperbolic_range_eV": 0.0, "absorption_of_a_small_sphere_in_water_um2_per_um3": {"400 to 700 nm": 19, "700 to 1350 nm": 6.5}, "mean_interband_ε2_from_800_to_2500_nm": 26}, "structure": {"cell": {"a": 9.968, "c": 3.763}, "sites": [["Ca", "1a", 0, 0, 0], ["Ca", "1d", "1/3", "2/3", 0.5], ["Ca", "3j", 0.426, 0.2036, 0], ["Ni", "3j", 0.1281, 0.7277, 0], ["Ni", "3k", 0.0852, 0.3543, 0.5], ["Ni", "3k", 0.4811, 0.4509, 0.5], ["P", "1f", "2/3", "1/3", 0.5], ["P", "3j", 0.0901, 0.4827, 0], ["P", "3k", 0.2349, 0.2554, 0.5]], "relaxed_in": "r²SCAN", "starting_structure": "a calculated one from the Materials Project"}, "ground_state": {"method": "r²SCAN", "program": "dft", "energy_above_hull_meV_per_atom": 75, "magnetic_order": "none"}, "notes_on_the_results": {"notes": ["The free electrons' plasma energy is 1.57 eV (1.1 across c and 2.2 along c). The plasmon is given for light polarised along c, where the crystal conducts best. That polarisation's ε₁ first rises through zero at 0.51 eV, but with an ε₂ of 34 that is too damped to count as a plasmon. The lowest zero that is sharp, or has little loss, is the plasmon at 16.95 eV.", "For light polarised along c, the ε₂ of the transitions between bands is already over 1 at 0.3 eV, the lowest energy that is looked at, so no onset is given. A clear window, in which it stays under 1 just above the plasmon, is looked for only where the plasmon lies under 5 eV.", "At 633 nm, depending on the polarisation, it reflects 45% across c and 40% along c, a contrast of 5 points.", "Between 0.5 and 5 eV, a small sphere of it in water absorbs with its most prominent peak at 3.64 eV, where its cross-section for each volume is 42 μm² per μm³ and ε is 0.34 + 6.6i for the polarisation that absorbs most. By 5 eV that cross-section has risen further, to 53. The sphere's plasmon needs ε₁ near −3.5 and a small ε₂.", "From 0.3 eV, the lowest energy that is looked at, to 0.50 eV, ε₁ is negative for one polarisation and positive for another, and that is the widest of several such stretches. But to count as hyperbolic it has to be larger in size than ε₂ in both, and no such range is 0.05 eV wide. Within that stretch it comes nearest at 0.30 eV, where ε is 19 + 88i across c and −15 + 62i along c.", "The remaining notes are on the crystal's structure and ground state.", "The crystal's relaxation moved far from the starting structure."]}, "run_times": {"this_property": ["r²SCAN single point with independent-particle optics (21 atoms, 300 k-points, 293 bands, k·p interpolation between the k-points): 1.9 min on 16 vCPUs (Intel Xeon)."]}}